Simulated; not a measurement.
{"material": "amorphous Si₃₉Al₃₆B₂₅ oxide", "family": "silicate glasses and oxynitrides", "design": {"base": "Si", "second": "B", "second_percent": 25, "third": "Al", "third_percent": 36, "fourth": null, "fourth_percent": 0, "nitrogen": 0}, "nominal_atomic_percent": {"Al": 13.36, "B": 9.28, "O": 62.89, "Si": 14.47}, "method": "One cell of this glass, which learned potentials quenched from the melt and DFT then relaxed. One cell's values scatter about the glass's. Springs kept the hot anions from pairing. So fast a quench leaves more disorder than a real glass has, and the composition may really crystallise or unmix. VASP then calculated the cells in r²SCAN+rVV10 at one k-point, without spin. A cell counts as relaxed if no force is over 0.15 eV/Å. A learned potential proposes how the ions follow a strain or a field, and directions in which it slides are pinned. That can leave one cell's modulus a fifth too high. The moduli are Voigt's averages, an upper bound. Neighbours are counted within 1.32 times the cation's usual distance to its three nearest anions, and their means are over the cations. The mean bond length averages each kind of bond's median. The formation energy is from the elements' crystals and molecules, whose runs had their own cutoff and k-meshes, with no correction. The electrons' responses are plain r²SCAN's. The spectrum is of independent electrons on a finer mesh, with the empty bands raised by HSE06's shift. Tauc's line is fitted where α is 30,000 to 200,000 per cm, and no gap is given where it ends well below the cells' lowest transitions. The index is at 633 nm, from ε∞ in a finite field, with that spectrum's dispersion.", "check_against_measurements": {"summary": "Against measurements on dense films and bulk glasses of oxides and oxynitrides, this method's mean error, and its root-mean-square error in a change, were: density 1% low and 5% (45 cases); Young's modulus 18% low and 21% (29 cases); index 1% high and 3% (34 cases); dielectric constant κ 3% low and 37% (76 cases); Tauc gap 13% low and 23% (31 cases, and 1 with no value). Over amorphous materials of all sorts, they were 1% high and 2% for 50 bond lengths, and 1% high and 13% for 53 coordination numbers. No formation energy or thermal conductivity was compared.", "properties": {"density": {"bar": "met", "least_change_taken_as_resolved": "12%"}, "Young's modulus": {"bar": "missed, with an error in a change of 21% (23% among films), against a bar of 11% and 64% for predicting no change", "least_change_taken_as_resolved": "26%"}, "refractive index": {"bar": "missed, with an error in a change of 4.1% among films, against a bar of 3.5% and 19% for predicting no change", "least_change_taken_as_resolved": "7%"}, "dielectric constant κ": {"bar": "missed, with an error in a change of 37% (45% among films), against a bar of 15% and 90% for predicting no change", "least_change_taken_as_resolved": "57%"}, "Tauc gap": {"bar": "missed, with an error in a change of 23%, against a bar of 9% and 39% for predicting no change", "least_change_taken_as_resolved": "26%"}, "mean bond length": {"bar": "missed, with an error in a change of 2.7% among films, against a bar of 2% and 22% for predicting no change", "least_change_taken_as_resolved": "4%"}, "mean coordination number": {"bar": "missed, with an error in a change of 13% (15% among films), against a bar of 10% and 69% for predicting no change", "least_change_taken_as_resolved": "17%"}}}, "atoms_in_the_cell": {"Al": 13, "B": 9, "O": 61, "Si": 14}, "density_g_per_cm3": 2.42, "youngs_modulus_gpa": 71.479, "mean_coordination": 3.833, "mean_bond_length_angstrom": 1.634, "formation_energy_ev_per_atom": -2.91, "static_dielectric_constant": 4.972, "refractive_index": 1.531, "tauc_gap_ev": 6.935, "bulk_modulus_gpa": 42.75, "shear_modulus_gpa": 29.263, "electronic_dielectric_constant": 2.316, "hse06_gap_between_levels_at_gamma_ev": 6.36, "failures": [], "structure_from_the_learned_potential": {"cubic_cell_side_angstrom": 10.848, "positions_angstrom": {"Al": [[0.383, 6.545, 8.142], [6.918, 0.089, 1.731], [5.373, 2.269, 0.969], [2.646, 3.309, 7.276], [1.256, 8.517, 3.412], [1.381, 8.62, 6.407], [4.174, 10.081, 7.271], [8.366, 2.781, 0.489], [6.237, 0.722, 9.408], [10.744, 5.848, 3.838], [9.119, 2.006, 3.04], [6.753, 4.699, 5.877], [7.308, 9.972, 7.549]], "B": [[2.264, 0.397, 0.836], [9.602, 4.526, 1.693], [10.786, 3.862, 5.825], [6.042, 3.539, 9.708], [4.508, 1.939, 5.733], [2.556, 0.367, 5.723], [6.03, 1.257, 3.809], [1.492, 5.516, 5.605], [7.607, 10.234, 4.606]], "O": [[3.526, 9.521, 8.768], [3.968, 4.893, 2.558], [7.185, 10.181, 5.837], [4.005, 3.078, 6.175], [5.61, 1.8, 4.953], [4.256, 6.552, 4.654], [10.575, 7.652, 3.844], [10.109, 5.559, 2.295], [6.73, 9.212, 1.745], [9.881, 4.216, 0.36], [8.46, 1.824, 4.617], [0.7, 5.577, 9.533], [5.767, 1.72, 2.567], [3.137, 4.432, 8.452], [3.891, 0.711, 6.104], [1.579, 5.653, 4.288], [2.005, 0.704, 10.383], [6.636, 3.378, 0.209], [8.603, 7.392, 5.485], [2.127, 7.754, 2.183], [3.867, 3.003, 0.75], [10.653, 0.656, 8.957], [1.241, 6.495, 6.5], [0.7, 10.12, 3.192], [2.188, 10.218, 6.546], [5.711, 10.65, 8.011], [9.568, 6.471, 7.764], [1.409, 8.092, 8.158], [2.885, 10.081, 1.15], [1.322, 4.156, 6.177], [8.323, 1.228, 1.586], [3.746, 5.515, 0.011], [5.952, 6.723, 2.644], [1.946, 1.219, 1.885], [6.825, 0.107, 3.649], [3.857, 6.9, 8.693], [5.926, 0.687, 0.295], [4.496, 8.108, 0.983], [10.794, 1.861, 3.279], [7.001, 6.026, 6.887], [0.734, 2.95, 9.862], [8.651, 1.074, 7.229], [4.71, 8.863, 3.511], [8.723, 9.632, 4.085], [7.898, 10.781, 9.181], [6.016, 4.689, 4.334], [7.781, 8.373, 7.847], [8.718, 3.567, 2.173], [4.507, 8.765, 6.18], [8.718, 2.285, 9.723], [10.612, 9.071, 5.982], [5.623, 4.763, 9.293], [10.109, 4.692, 5.014], [2.013, 1.837, 7.93], [2.05, 0.981, 4.635], [2.344, 8.375, 4.829], [10.244, 2.787, 6.408], [5.839, 2.392, 9.044], [7.596, 3.373, 6.507], [1.64, 4.453, 0.999], [2.224, 7.987, 10.504]], "Si": [[9.093, 1.031, 8.821], [8.693, 2.291, 6.129], [5.543, 8.243, 2.205], [2.834, 8.133, 9.036], [9.59, 8.505, 4.896], [3.281, 4.461, 1.136], [1.141, 0.808, 3.247], [8.228, 7.051, 7.073], [4.014, 8.144, 4.807], [0.613, 4.375, 10.572], [5.04, 5.674, 3.518], [4.093, 5.403, 9.283], [2.927, 8.468, 1.006], [1.174, 1.523, 9.265]]}}, "structure_relaxed_by_dft": {"cubic_cell_side_angstrom": 10.764, "positions_angstrom": {"Al": [[0.383, 6.514, 8.085], [7.035, 10.696, 1.624], [5.366, 2.278, 1.008], [2.624, 3.292, 7.224], [1.263, 8.461, 3.352], [1.344, 8.564, 6.334], [4.191, 10.013, 7.197], [8.332, 2.776, 0.446], [6.153, 0.65, 9.4], [10.58, 5.806, 3.845], [9.029, 1.981, 3.012], [6.665, 4.607, 5.923], [7.319, 10.03, 7.369]], "B": [[2.307, 0.426, 0.866], [9.47, 4.494, 1.708], [10.654, 3.785, 5.821], [5.974, 3.488, 9.627], [4.517, 1.934, 5.732], [2.51, 0.404, 5.719], [5.991, 1.394, 3.743], [1.458, 5.446, 5.561], [7.472, 10.196, 4.44]], "O": [[3.527, 9.508, 8.706], [3.906, 4.776, 2.571], [7.021, 10.12, 5.655], [4.021, 3.089, 6.162], [5.628, 1.726, 4.993], [4.206, 6.451, 4.631], [10.492, 7.617, 3.769], [9.945, 5.545, 2.299], [6.832, 8.989, 1.728], [9.777, 4.154, 0.379], [8.371, 1.749, 4.587], [0.65, 5.557, 9.488], [5.721, 2.116, 2.666], [3.055, 4.434, 8.4], [3.853, 0.727, 6.096], [1.505, 5.566, 4.241], [1.998, 0.693, 10.329], [6.613, 3.357, 0.187], [8.501, 7.338, 5.351], [2.198, 7.694, 2.174], [3.853, 2.965, 0.656], [10.576, 0.599, 8.893], [1.233, 6.441, 6.447], [0.73, 10.077, 3.154], [2.136, 10.145, 6.495], [5.715, 10.593, 7.921], [9.502, 6.467, 7.656], [1.397, 8.058, 8.088], [2.967, 10.045, 1.187], [1.278, 4.09, 6.151], [8.337, 1.178, 1.512], [3.703, 5.492, 0.033], [5.912, 6.556, 2.603], [1.997, 1.266, 1.908], [6.708, 0.181, 3.449], [3.841, 6.882, 8.626], [5.888, 0.641, 0.406], [4.548, 8.055, 0.92], [10.706, 1.9, 3.246], [6.954, 5.981, 6.857], [0.706, 2.918, 9.761], [8.519, 0.904, 7.186], [4.741, 8.732, 3.465], [8.625, 9.609, 3.953], [7.83, 10.675, 9.236], [5.972, 4.591, 4.368], [7.768, 8.418, 7.676], [8.594, 3.525, 2.177], [4.475, 8.675, 6.134], [8.675, 2.311, 9.581], [10.489, 9.028, 5.895], [5.563, 4.709, 9.185], [9.966, 4.625, 5.021], [2.013, 1.804, 7.859], [2.006, 1.058, 4.65], [2.327, 8.304, 4.777], [10.115, 2.696, 6.409], [5.731, 2.311, 9.024], [7.477, 3.251, 6.548], [1.603, 4.385, 1.009], [2.216, 7.994, 10.431]], "Si": [[9.014, 0.97, 8.807], [8.573, 2.189, 6.111], [5.575, 8.089, 2.17], [2.822, 8.119, 8.959], [9.482, 8.477, 4.783], [3.246, 4.392, 1.127], [1.15, 0.858, 3.244], [8.161, 7.043, 6.966], [3.995, 8.05, 4.758], [0.587, 4.33, 10.495], [4.995, 5.543, 3.517], [4.049, 5.38, 9.219], [2.981, 8.432, 1.0], [1.174, 1.486, 9.194]]}}, "run_times": ["melt and quench on the learned potential PET-MAD-S 1.6 (with VASP's single points, to correct its pressure), 6 runs (97 to 100 atoms): 3,835 to 11,062 s each on 4 vCPUs (AMD EPYC, Intel Xeon).", "r²SCAN+rVV10 relaxation in VASP, 6 runs (97 to 100 atoms): 199 to 364 s each on 16 vCPUs (AMD EPYC, Intel Xeon).", "r²SCAN response to a field in VASP, 4 runs (97 atoms): 756 to 1,311 s each on 16 vCPUs (AMD EPYC, Intel Xeon).", "r²SCAN response to a field in VASP (again, by damped steps, as the Born charges had missed their sum rule), 3 runs (97 atoms): 699 to 2,319 s each on 16 vCPUs (AMD EPYC, Intel Xeon).", "r²SCAN+rVV10 force constants in VASP, 4 runs (97 atoms): 386 to 574 s each on 16 vCPUs (AMD EPYC, Intel Xeon).", "r²SCAN+rVV10 elastic constants in VASP, 6 runs (97 to 100 atoms): 607 to 1,090 s each on 16 vCPUs (AMD EPYC, Intel Xeon).", "HSE06 levels in VASP, 4 runs (97 atoms): 98 to 207 s each on 16 vCPUs (AMD EPYC).", "r²SCAN optical spectrum in VASP, 4 runs (97 atoms): 514 to 593 s each on 16 vCPUs (AMD EPYC, Intel Xeon)."]}